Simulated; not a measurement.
{"formula": "HfZrSbAs", "space_group": "P6_3mc", "property": "plasma frequency and Fermi velocity", "method": {"name": "r²SCAN", "program": "The DFT code and BoltzTraP2 26.3.1", "known_error": "In our tests on 28 metals, its plasma frequencies missed the measured ones by 13% in the median and were mostly too high, most of all in the magnets Fe and FeSn, at 1.7 and 2.6 times the measured."}, "notes": ["BoltzTraP2 interpolated the bands from 1600 irreducible k-points. The sums over the Fermi surface are at 300 K, without spin–orbit coupling. The plasma frequency is Drude's, unscreened. All electrons are taken to have one mean free path λ, which isn't calculated. Correlations that make electrons heavier are left out."], "values": {"plasma_frequency_eV": 2.52, "rms_fermi_velocity_1e5_m_per_s": 4.53, "resistivity_times_mean_free_path_1e-16_ohm_m2": 38.3, "lowest_plasma_frequency_eV": 2.22, "highest_plasma_frequency_eV": 2.66, "resistivity_times_mean_free_path_along_best_axis_1e-16_ohm_m2": 34.7, "resistivity_times_mean_free_path_along_worst_axis_1e-16_ohm_m2": 48.6}, "structure": {"cell": {"a": 3.919, "c": 13.254}, "sites": [["Hf", "2b", "1/3", "2/3", 0], ["Zr", "2b", "1/3", "2/3", 0.2849], ["Sb", "2b", "1/3", "2/3", 0.6409], ["As", "2a", 0, 0, 0.3948]], "relaxed_in": "r²SCAN", "starting_structure": "a calculated one from the Open Quantum Materials Database"}, "ground_state": {"method": "r²SCAN", "program": "dft", "energy_above_hull_meV_per_atom": 0, "magnetic_order": "none"}, "notes_on_the_results": {"notes": ["The plasma frequency is 2.66 eV in the ab plane and 2.22 along c, with a root mean square of 2.52. On their own k-mesh, these sums have 0.26 states per eV and atom at the Fermi level.", "The resistivity times λ is 34.7 × 10⁻¹⁶ Ω m² in the ab plane and 48.6 along c, with a harmonic mean of 38.3."]}, "run_times": {"this_property": ["r²SCAN single point with band energies, 2 runs (8 atoms, 300 k-points): 26 s (bands at 57 k-points) and 33 s (bands at 99 k-points) on 4 vCPUs (AMD EPYC).", "r²SCAN single point with band energies, 6 runs (8 atoms, 300 k-points): from 22 s (bands at 320 k-points) to 71 s (bands at 1,600 k-points) on 16 vCPUs (AMD EPYC), summing to 3.6 min.", "BoltzTraP2, band interpolation and Boltzmann transport, 5 runs (8 atoms): from 7 s (8 bands, 57 irreducible k-points) to 29 s (8 bands, 1,600 irreducible k-points) on 4 vCPUs (AMD EPYC), summing to 61 s.", "r²SCAN single point with band energies (8 atoms, 300 k-points, bands at 320 k-points): 28 s on 16 vCPUs (AMD EPYC).", "Together these used 73 vCPU-minutes."]}}